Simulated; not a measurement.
{"formula": "La6SbO12", "space_group": "R-3", "property": "orbital make-up of the electronic states", "method": {"name": "r²SCAN, with Löwdin's projections of the states", "program": "our DFT code", "known_error": "In our tests on 61 crystals, our DFT code and VASP agreed within 0.05 eV on a centre and 1 point on a share nine times in ten, but another choice of orbitals often changes a share by 10 to 60% of itself, and typically moves a centre by 0.1 eV, or by 0.3 for an early metal's d and 0.7 for a metal's p."}, "notes": ["Our DFT code projects the states on free atoms' orbitals, made orthogonal by Löwdin's method, and our own script averages over energy, so counts and shares are approximate.", "A shell's centre is the mean energy of the middle 80% of its filled states, over all its element's atoms, and its marks are the means around their 10% and 90% points. Its count includes its share of the bonds, so a formally empty shell has one too.", "What a shell has below the lowest energy that is counted, as in the 2s bands of N, O and F, is left out, so its count can be short.", "Energies are from the Fermi level, and states are counted down to −12 eV, or −17 for Sb 5s. A shell may have gaps between its marks, so its centre is a mean and needn't be a level. Weight in a distant band can pull a mark far out, and the centre too.", "Densities of states are of both spins, and are converged to about 5%, except beside narrow peaks and in dips. Those at the Fermi level are averaged over about 0.1 eV, so beside a steep edge they take in its tail.", "The rest of the states lies in shells that aren't named, such as most elements' outer s, or in no orbital, as between the atoms. Most metals' empty p shells aren't projected on, so their neighbours' counts and shares take in part of that weight.", "The d shell of La is wide enough to take in part of the neighbours' states, so its weight in the filled states and at the Fermi level can be too high.", "The f shell of La is empty in the free atom, so its count is mixed in from other states, and its weight in the filled states and at the Fermi level depends much on the projection.", "These states are calculated without spin–orbit coupling, which would split Sb 5p.", "The remaining notes are on the crystal's structure and ground state.", "Without a U, r²SCAN can turn an insulating oxide or halide with moments into a metal.", "r²SCAN can give a metal moments that are too large, or that the real one lacks, and can choose the wrong order."], "caution": "The crystal's structure or ground state is in some doubt; see the notes after the results.", "structure": {"cell": {"a": 10.362, "c": 9.907}, "sites": [["La", "18f", 0.051, 0.2581, 0.6534], ["Sb", "3a", 0, 0, 0], ["O", "18f", 0.0383, 0.2275, 0.4043], ["O", "18f", 0.0419, 0.1835, 0.8929]], "relaxed_in": "r²SCAN", "starting_structure": "a calculated one from the Alexandria database"}, "values": {"filled_shells": {"La 5d": {"electrons_per_atom": 1.1, "centre_eV": -1.82, "lower_mark_eV": -3.0, "upper_mark_eV": -0.8}, "La 4f": {"electrons_per_atom": 0.2, "centre_eV": -0.94, "lower_mark_eV": -2.3, "upper_mark_eV": -0.2}, "Sb 5s": {"electrons_per_atom": 0.8, "centre_eV": -6.87, "lower_mark_eV": -8.7, "upper_mark_eV": -6.8}, "Sb 5p": {"electrons_per_atom": 1.1, "centre_eV": -3.7, "lower_mark_eV": -3.9, "upper_mark_eV": -3.2}, "O 2p": {"electrons_per_atom": 4.8, "centre_eV": -1.33, "lower_mark_eV": -3.0, "upper_mark_eV": -0.3}}, "states_at_the_fermi_level_per_eV_per_atom": 0.58, "mean_states_per_eV_per_atom_in_ranges_from_the_fermi_level": {"−1.5 to 0 eV": 1.33, "−0.3 to 0 eV": 1.01, "0 to 0.3 eV": 0.18, "0 to 1.5 eV": 0.036}, "shares_at_the_fermi_level_percent": {"O 2p": 89, "La 4f": 5, "La 5d": 2, "the rest": 4}, "states_at_the_fermi_level_per_eV_per_atom_of_its_element": {"La 5d": 0.038, "La 4f": 0.085, "Sb 5s": 0.0, "Sb 5p": 0.002, "O 2p": 0.81}}, "ground_state": {"method": "r²SCAN", "program": "our DFT code", "energy_above_hull_meV_per_atom": 49, "magnetic_order": "ferromagnetic", "kind_of_order_is_decided_in_this_method": false}, "notes_on_the_results": {"notes": ["Within 1.5 eV of the Fermi level the density of states, per eV and atom and averaged over about 0.1 eV, is highest (1.62) at −0.60 eV. It stays above half of that from −2.43 to −0.12 eV, which reaches beyond those 1.5 eV. Within 1.5 eV of the Fermi level it is lowest (0.000) at the upper end of that range.", "The remaining notes are on the crystal's structure and ground state.", "The magnetic order is undecided, since no order with opposed spins was tried.", "The ground state's Fermi level lies less than 0.1 eV below a gap of about 4.1 eV, with 1 hole between them for every 19 atoms."]}, "run_times": {"this_property": ["Our DFT code, r²SCAN single point with density of states (19 atoms, 6×6×6 k-mesh, 10×10×10 k-mesh for the density of states, spin-polarised): 92 s on 16 vCPUs (AMD EPYC)."]}}